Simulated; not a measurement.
{"formula": "TiCrB2", "space_group": "Amm2", "property": "Bader charges", "method": {"name": "r²SCAN, with Bader's analysis of the density", "program": "our DFT code", "known_error": "In our tests on over 100 crystals, our DFT code's and VASP's mean charges of an element differed by 0.01 e in the median, and by about 0.3 e at most, in perchlorates, where our DFT code's match a calculation with all the electrons."}, "notes": ["Sites are numbered by element in the order of the structure's list, and are given only where an element's atoms differ by 0.05 e or more.", "A Bader charge is not an oxidation state: in a salt it's usually smaller, and in an alloy it also counts how the atoms share the space.", "Our own script averages the atoms' charges, and gives any maximum of the density on a bond between two like atoms of a non-metal or metalloid to those atoms.", "Electrons between the atoms, as in an electride, count as an atom's unless the density has a maximum there.", "The remaining notes are on the crystal's structure and ground state.", "r²SCAN puts the magnetic metals Cr, Fe and Co too low in energy beside many of their compounds, so one that has been made can seem unstable, most of all where that element is among its competing phases."], "structure": {"cell": {"a": 2.985, "b": 3.035, "c": 8.15}, "sites": [["Ti", "2a", 0, 0, 0], ["Cr", "2b", 0.5, 0, 0.294], ["B", "2a", 0, 0, 0.7149], ["B", "2b", 0.5, 0, 0.5973]], "relaxed_in": "r²SCAN", "starting_structure": "a guess, made by putting other elements into another crystal's structure, and relaxing or resizing it with learned potentials"}, "values": {"mean_charges_e": {"Ti": 1.45, "Cr": 0.6, "B": -1.02}, "charges_of_unlike_sites_e": {"B1": -0.96, "B2": -1.09}, "mean_basin_volumes_Å3": {"Ti": 8.4, "Cr": 10.2, "B": 9.2}}, "ground_state": {"method": "r²SCAN", "program": "our DFT code", "energy_above_hull_meV_per_atom": 114, "magnetic_order": "none"}, "run_times": {"this_property": ["Our DFT code, r²SCAN single point with Bader charges (4 atoms, 5,760 k-points): 56 s on 4 vCPUs (Intel Xeon)."]}}